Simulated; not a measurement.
{"formula": "Ba2Ag3In4Al", "space_group": "P-4m2", "property": "electric field gradients and quadrupole couplings", "method": {"name": "r²SCAN", "program": "dft", "known_error": "In our tests on 74 crystals, 83 quadrupole couplings of various elements lay typically 10% from the measured ones, and within 25% four times in five, though small ones can be far off."}, "notes": ["The gradients are for atoms at rest. Vzz is the tensor's principal value of largest size. A coupling is the size of eQVzz/h, for the isotope's tabulated quadrupole moment Q (Stone, IAEA, INDC(NDS)-0833, 2021). A site's number counts its element's sites in the structure's order.", "Spin–orbit coupling is left out, which can move the gradients at and beside In. In our tests it moved some heavy elements' by next to nothing, and Bi's in Bi₂Se₃ by over half."], "caution": "Some of these results are doubtful; see the notes after them.", "values": {"sites": {"Ba": {"Vzz_1e21_V_per_m2": 3.46, "asymmetry": 0.43, "isotope": "137Ba", "quadrupole_coupling_size_MHz": 19.7, "highest_NQR_line_MHz": 10.2}, "Ag1": {"Vzz_1e21_V_per_m2": -0.6, "asymmetry": 0.0}, "Ag2": {"Vzz_1e21_V_per_m2": -2.4, "asymmetry": 0.34}, "In1": {"Vzz_1e21_V_per_m2": -6.57, "asymmetry": 0.0, "isotope": "115In", "quadrupole_coupling_size_MHz": 123, "highest_NQR_line_MHz": 20.5}, "In2": {"Vzz_1e21_V_per_m2": -5.64, "asymmetry": 0.0, "isotope": "115In", "quadrupole_coupling_size_MHz": 105, "highest_NQR_line_MHz": 17.6}, "In3": {"Vzz_1e21_V_per_m2": -4.49, "asymmetry": 0.98, "isotope": "115In", "quadrupole_coupling_size_MHz": 83.8, "highest_NQR_line_MHz": 12.8}, "Al": {"Vzz_1e21_V_per_m2": -1.1, "asymmetry": 0.0, "Vzz_axis": "along c", "isotope": "27Al", "quadrupole_coupling_size_MHz": 3.9, "highest_NQR_line_MHz": 1.17}}}, "structure": {"cell": {"a": 4.735, "c": 11.945}, "sites": [["Ba", "2g", 0, 0.5, 0.248], ["Ag", "1a", 0, 0, 0], ["Ag", "2g", 0, 0.5, 0.6351], ["In", "1c", 0.5, 0.5, 0.5], ["In", "1d", 0, 0, 0.5], ["In", "2g", 0, 0.5, 0.8714], ["Al", "1b", 0.5, 0.5, 0]], "relaxed_in": "r²SCAN", "starting_structure": "a calculated one from the Alexandria database"}, "ground_state": {"method": "r²SCAN", "program": "dft", "energy_above_hull_meV_per_atom": 52, "magnetic_order": "none"}, "notes_on_the_results": {"notes": ["By Löwdin's projections, Al's p orbital along the axis of Vzz holds 0.75 electrons, and the two across it 0.72 each on average. These counts move charge from anions to cations, so they compare only between sites with like neighbours, and to about 0.03 electron. In our tests an imbalance of under 0.2 electron followed the gradient poorly.", "At Ba, Ag1, Ag2, In1, In2 and In3, a coarser mesh of k-points may change the gradient by up to a quarter, or by 0.04 × 10²¹ V/m² where it is small.", "Where the asymmetry is near 1, Vzz's sign and axis say little."]}, "run_times": {"this_property": ["r²SCAN single point with electric field gradients, 2 runs (10 atoms): 24 s (726 k-points) and 27 s (1,440 k-points) on 16 vCPUs (AMD EPYC).", "r²SCAN single point (10 atoms, 384 k-points): 50 s on 4 vCPUs (AMD EPYC).", "Together these used 17 vCPU-minutes."]}}